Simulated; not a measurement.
{"material": "β-AlIn₀.₂₅Ga₀.₇₅O₃/β-Ga₂O₃ on β-Al₀.₂₅Ga₁.₇₅O₃(−201)", "family": "junctions of β-Ga₂O₃'s alloys", "design": {"substrate": "beta-Al0.25Ga1.75O3", "face": "-201", "first": "beta-AlIn0.25Ga0.75O3", "second": "beta-Ga2O3"}, "junction": "β-AlIn₀.₂₅Ga₀.₇₅O₃/β-Ga₂O₃ on β-Al₀.₂₅Ga₁.₇₅O₃(−201)", "structure": "β-gallia", "substrate": "β-Al₀.₂₅Ga₁.₇₅O₃", "face": "(−201)", "method": {"program": "dft", "version": "0.2.0 for most permittivities and relaxations of superlattices", "settings": "PAW at 520 eV. Each layer is relaxed in r²SCAN as a strained bulk crystal. Its band edges are those of a dielectric-dependent hybrid, which is PBE0 with its share of exact exchange set once to the inverse of the layer's electronic permittivity in r²SCAN. r²SCAN adds the shifts from a finer k-mesh and from spin–orbit coupling. The potentials at the atoms of an r²SCAN superlattice line up the two layers, whose middles are held while the interfaces relax, and the barriers are the mean of its two interfaces'."}, "check_against_measurements": {"summary": "The barrier for electrons was compared with 10 measured junctions of β-(Al,Ga)₂O₃ on β-Ga₂O₃ (Bhuiyan et al., 2020, 2021 and 2023; Wakabayashi et al., 2018), each a valence offset from photoemission plus measured gaps, with up to 52% Al, which was rounded to eighths. Its mean error was 0.07 eV in a value and 0.12 eV in a change between two junctions, but nine of the ten come from one laboratory and are uncertain by 0.15 to 0.2 eV, and four are on (100), which isn't offered here since its calculated value depends by up to 0.2 eV on where the alloy's cell is cut. The barrier for holes, on which the type of alignment rests, failed its check, and the face's effect, alloys with In or more Al, other substrates and the gaps are unchecked.", "properties": {"barrier for electrons": {"bar": "met", "least_change_taken_as_resolved": "0.2 eV"}}, "failed": {"barrier for holes": "an error in a change of 0.133 eV, against a bar of 0.06 and 0.125 for predicting no change"}}, "warnings": "An alloy is one small ordered cell, the interfaces are undoped, and the atoms don't vibrate. Whether a layer could be grown, or would relax its strain, separate or take another structure, is untested.", "definitions": "The barrier for electrons is the second layer's conduction edge less the first's, and that for holes is the first's valence edge less the second's. Of the four methods, the last is the result, and the only one that the check against measurements speaks of. The substrate only sets the lattice in the plane. Strain is positive under tension, against a lattice that in an alloy is interpolated linearly between calculated ones.", "barriers_from_the_first_layer_into_the_second_eV": {"r²SCAN": {"electrons": -0.606, "holes": 0.191}, "HSE06": {"electrons": -0.537, "holes": 0.178}, "dielectric-dependent hybrid": {"electrons": -0.64, "holes": -0.018}, "that hybrid with spin–orbit coupling": {"electrons": -0.64, "holes": -0.017}}, "calculated_alignment": "between straddling and staggered, as one barrier is under 0.1 eV", "layers": [{"material": "β-AlIn₀.₂₅Ga₀.₇₅O₃", "is_an_ordered_model_of_an_alloy": true, "strains_along_the_cell_vectors_in_the_plane_percent": [-0.36, 0.07], "principal_strains_in_the_plane_percent": [-0.36, 0.07], "strain_along_the_growth_percent": 0.21, "mean_bonds_A": {"In–O": 2.128, "Al–O": 1.95, "Al–O in tetrahedra": 1.795, "Ga–O in tetrahedra": 1.839}, "electronic_permittivity_r2scan": 3.4, "share_of_exact_exchange": 0.294, "orbitals_of_the_edges_r2scan": {"valence": {"O 2p": 0.98, "Al 3p": 0.007}, "conduction": {"O 2s": 0.286, "O 2p": 0.092, "In 5s": 0.165, "Al 3s": 0.137, "Al 3p": 0.008, "Ga 4s": 0.296, "Ga 4p": 0.012}}, "gap_eV": {"r²SCAN": 3.479, "HSE06": 4.586, "dielectric-dependent hybrid": 5.775, "that hybrid with spin–orbit coupling": 5.776}, "structure_before_relaxing_A": {"symbols": ["O", "O", "O", "O", "O", "O", "O", "O", "O", "O", "O", "O", "In", "Al", "Al", "Al", "Al", "Ga", "Ga", "Ga"], "cell": [[14.667511, 0.0, 0.0], [0.0, 3.023, 0.0], [3.409313, 0.0, 4.657655]], "positions": [[3.2773, 0.0, 1.010711], [10.611056, 1.5115, 1.010711], [12.997421, 0.0, 1.024684], [5.663665, 1.5115, 1.024684], [8.178554, 0.0, 1.234279], [15.512309, 1.5115, 1.234279], [9.898271, 0.0, 3.423376], [2.564515, 1.5115, 3.423376], [5.079404, 0.0, 3.632971], [12.413159, 1.5115, 3.632971], [14.799524, 0.0, 3.646944], [7.465768, 1.5115, 3.646944], [5.00741, 0.0, 0.027946], [12.341165, 1.5115, 0.027946], [13.069415, 0.0, 4.629709], [5.735659, 1.5115, 4.629709], [14.660021, 0.0, 1.793197], [7.326265, 1.5115, 1.793197], [3.416804, 0.0, 2.864458], [10.750559, 1.5115, 2.864458]]}, "structure_after_relaxing_A": {"symbols": ["O", "O", "O", "O", "O", "O", "O", "O", "O", "O", "O", "O", "In", "Al", "Al", "Al", "Al", "Ga", "Ga", "Ga"], "cell": [[14.667511, 0.0, 0.0], [0.0, 3.023, 0.0], [3.443657, 0.0, 4.663531]], "positions": [[3.074884, -0.0, 1.045335], [10.709688, 1.5115, 0.929611], [13.020958, 0.0, 0.983314], [5.737595, 1.5115, 1.197326], [8.341459, 0.0, 1.193291], [15.392276, 1.5115, 1.267355], [10.108004, 0.0, 3.342631], [2.498035, 1.5115, 3.461839], [4.959468, -0.0, 3.77252], [12.562262, 1.5115, 3.68121], [14.832997, -0.0, 3.612725], [7.305285, 1.5115, 3.617268], [5.000102, -0.0, -0.011568], [12.351181, 1.5115, -0.011784], [13.214398, 0.0, 4.623043], [5.598879, 1.5115, 4.700413], [14.617996, -0.0, 1.799239], [7.452319, 1.5115, 1.763766], [3.355298, -0.0, 2.891788], [10.978597, 1.5115, 2.775993]]}}, {"material": "β-Ga₂O₃", "is_an_ordered_model_of_an_alloy": false, "strains_along_the_cell_vectors_in_the_plane_percent": [-0.47, -0.53], "principal_strains_in_the_plane_percent": [-0.53, -0.47], "strain_along_the_growth_percent": 0.39, "mean_bonds_A": {"Ga–O": 1.993, "Ga–O in tetrahedra": 1.842}, "electronic_permittivity_r2scan": 3.76, "share_of_exact_exchange": 0.266, "orbitals_of_the_edges_r2scan": {"valence": {"O 2p": 0.986, "Ga 3d": 0.007}, "conduction": {"O 2s": 0.32, "O 2p": 0.009, "Ga 4s": 0.658, "Ga 4p": 0.013}}, "gap_eV": {"r²SCAN": 3.064, "HSE06": 4.227, "dielectric-dependent hybrid": 5.117, "that hybrid with spin–orbit coupling": 5.118}, "structure_before_relaxing_A": {"symbols": ["O", "O", "O", "O", "O", "O", "O", "O", "O", "O", "O", "O", "Ga", "Ga", "Ga", "Ga", "Ga", "Ga", "Ga", "Ga"], "cell": [[14.667511, 0.0, 0.0], [0.0, 3.023, 0.0], [3.436905, 0.0, 4.704784]], "positions": [[3.283288, 0.0, 1.020938], [10.617044, 1.5115, 1.020938], [13.003491, 0.0, 1.035052], [5.669735, 1.5115, 1.035052], [8.185865, 0.0, 1.246768], [15.519621, 1.5115, 1.246768], [9.918551, 0.0, 3.458016], [2.584795, 1.5115, 3.458016], [5.100925, 0.0, 3.669731], [12.434681, 1.5115, 3.669731], [14.821129, 0.0, 3.683846], [7.487373, 1.5115, 3.683846], [5.007575, 0.0, 0.028229], [12.341331, 1.5115, 0.028229], [13.096841, 0.0, 4.676555], [5.763085, 1.5115, 4.676555], [14.670644, 0.0, 1.811342], [7.336888, 1.5115, 1.811342], [3.433773, 0.0, 2.893442], [10.767528, 1.5115, 2.893442]]}, "structure_after_relaxing_A": {"symbols": ["O", "O", "O", "O", "O", "O", "O", "O", "O", "O", "O", "O", "Ga", "Ga", "Ga", "Ga", "Ga", "Ga", "Ga", "Ga"], "cell": [[14.667511, 0.0, 0.0], [0.0, 3.023, 0.0], [3.411629, 0.0, 4.708847]], "positions": [[3.278604, 0.0, 1.019244], [10.61236, 1.5115, 1.019244], [13.001489, 0.0, 1.038596], [5.667734, 1.5115, 1.038596], [8.178199, 0.0, 1.242697], [15.511955, 1.5115, 1.242697], [9.900941, 0.0, 3.466151], [2.567186, 1.5115, 3.466151], [5.077651, -0.0, 3.670251], [12.411407, 1.5115, 3.670251], [14.800536, 0.0, 3.689603], [7.466781, 1.5115, 3.689603], [5.018521, 0.0, 0.01266], [12.352277, 1.5115, 0.01266], [13.060619, 0.0, 4.696187], [5.726863, 1.5115, 4.696187], [14.653592, 0.0, 1.829856], [7.319836, 1.5115, 1.829856], [3.425548, 0.0, 2.878992], [10.759304, 1.5115, 2.878992]]}}], "superlattice": {"thicknesses_A": {"β-AlIn₀.₂₅Ga₀.₇₅O₃": 14.0, "β-Ga₂O₃": 14.1}, "atoms_held": [1, 4, 7, 10, 13, 16, 19, 22, 25, 28, 31, 34, 37, 40, 43, 46, 49, 52, 55, 58, 61, 64, 67, 70, 73, 76, 79, 82, 85, 88, 91, 94, 97, 100, 103, 106, 109, 112, 115, 118], "structure_before_relaxing_A": {"symbols": ["O", "O", "O", "O", "O", "O", "O", "O", "O", "O", "O", "O", "O", "O", "O", "O", "O", "O", "O", "O", "O", "O", "O", "O", "O", "O", "O", "O", "O", "O", "O", "O", "O", "O", "O", "O", "In", "In", "In", "Al", "Al", "Al", "Al", "Al", "Al", "Al", "Al", "Al", "Al", "Al", "Al", "Ga", "Ga", "Ga", "Ga", "Ga", "Ga", "Ga", "Ga", "Ga", "O", "O", "O", "O", "O", "O", "O", "O", "O", "O", "O", "O", "O", "O", "O", "O", "O", "O", "O", "O", "O", "O", "O", "O", "O", "O", "O", "O", "O", "O", "O", "O", "O", "O", "O", "O", "Ga", "Ga", "Ga", "Ga", "Ga", "Ga", "Ga", "Ga", "Ga", "Ga", "Ga", "Ga", "Ga", "Ga", "Ga", "Ga", "Ga", "Ga", "Ga", "Ga", "Ga", "Ga", "Ga", "Ga"], "cell": [[14.667511, 0.0, 0.0], [0.0, 3.023, 0.0], [5.898347, 0.0, 28.117134]], "positions": [[3.074884, 0.0, 1.045335], [6.518541, 0.0, 5.708866], [9.962198, 0.0, 10.372397], [10.709688, 1.5115, 0.929611], [14.153345, 1.5115, 5.593142], [2.929491, 1.5115, 10.256673], [13.020958, 0.0, 0.983314], [1.797104, 0.0, 5.646845], [5.240761, 0.0, 10.310376], [5.737595, 1.5115, 1.197326], [9.181252, 1.5115, 5.860857], [12.624909, 1.5115, 10.524388], [8.341459, 0.0, 1.193291], [11.785116, 0.0, 5.856822], [15.228773, 0.0, 10.520353], [0.724765, 1.5115, 1.267355], [4.168422, 1.5115, 5.930886], [7.612079, 1.5115, 10.594417], [10.108004, 0.0, 3.342631], [13.551661, 0.0, 8.006162], [16.995318, 0.0, 12.669693], [2.498035, 1.5115, 3.461839], [5.941692, 1.5115, 8.12537], [9.385349, 1.5115, 12.788901], [4.959468, 0.0, 3.77252], [8.403125, 0.0, 8.436051], [11.846782, 0.0, 13.099582], [12.562262, 1.5115, 3.68121], [16.005919, 1.5115, 8.344741], [4.782065, 1.5115, 13.008272], [14.832997, 0.0, 3.612725], [3.609143, 0.0, 8.276256], [7.0528, 0.0, 12.939787], [7.305285, 1.5115, 3.617268], [10.748942, 1.5115, 8.280799], [14.192599, 1.5115, 12.94433], [10.898449, 0.0, 28.105566], [8.443759, 0.0, 4.651963], [11.887416, 0.0, 9.315494], [18.249528, 1.5115, 28.10535], [1.127327, 1.5115, 4.651747], [4.570984, 1.5115, 9.315278], [13.214398, 0.0, 4.623043], [1.990544, 0.0, 9.286574], [5.434201, 0.0, 13.950105], [5.598879, 1.5115, 4.700413], [9.042536, 1.5115, 9.363944], [12.486193, 1.5115, 14.027475], [14.617996, 0.0, 1.799239], [3.394142, 0.0, 6.46277], [6.837799, 0.0, 11.126301], [7.452319, 1.5115, 1.763766], [10.895976, 1.5115, 6.427297], [14.339633, 1.5115, 11.090828], [3.355298, 0.0, 2.891788], [6.798955, 0.0, 7.555319], [10.242612, 0.0, 12.21885], [10.978597, 1.5115, 2.775993], [14.422254, 1.5115, 7.439524], [3.1984, 1.5115, 12.103055], [13.609575, 0.0, 15.009837], [17.021204, 0.0, 19.718684], [5.765322, 0.0, 24.427531], [6.27582, 1.5115, 15.009837], [9.687449, 1.5115, 19.718684], [13.099078, 1.5115, 24.427531], [8.664949, 0.0, 15.029189], [12.076578, 0.0, 19.738036], [15.488207, 0.0, 24.446883], [15.998705, 1.5115, 15.029189], [4.742823, 1.5115, 19.738036], [8.154452, 1.5115, 24.446883], [3.841659, 0.0, 15.23329], [7.253288, 0.0, 19.942137], [10.664917, 0.0, 24.650984], [11.175415, 1.5115, 15.23329], [14.587044, 1.5115, 19.942137], [17.998673, 1.5115, 24.650984], [5.564401, 0.0, 17.456744], [8.97603, 0.0, 22.165591], [12.387659, 0.0, 26.874438], [12.898157, 1.5115, 17.456744], [16.309786, 1.5115, 22.165591], [19.721415, 1.5115, 26.874438], [15.408622, 0.0, 17.660844], [18.820251, 0.0, 22.369691], [7.564369, 0.0, 27.078538], [8.074867, 1.5115, 17.660844], [11.486496, 1.5115, 22.369691], [14.898125, 1.5115, 27.078538], [10.463996, 0.0, 17.680196], [13.875625, 0.0, 22.389043], [17.287254, 0.0, 27.09789], [17.797752, 1.5115, 17.680196], [6.54187, 1.5115, 22.389043], [9.953499, 1.5115, 27.09789], [15.349492, 0.0, 14.003253], [4.09361, 0.0, 18.7121], [7.505239, 0.0, 23.420947], [8.015737, 1.5115, 14.003253], [11.427366, 1.5115, 18.7121], [14.838995, 1.5115, 23.420947], [8.724079, 0.0, 18.68678], [12.135708, 0.0, 23.395627], [15.547337, 0.0, 28.104474], [16.057834, 1.5115, 18.68678], [19.469463, 1.5115, 23.395627], [8.213581, 1.5115, 28.104474], [10.317052, 0.0, 15.820449], [13.728681, 0.0, 20.529296], [17.14031, 0.0, 25.238143], [17.650807, 1.5115, 15.820449], [6.394925, 1.5115, 20.529296], [9.806554, 1.5115, 25.238143], [13.756519, 0.0, 16.869585], [17.168148, 0.0, 21.578432], [5.912266, 0.0, 26.287279], [6.422764, 1.5115, 16.869585], [9.834393, 1.5115, 21.578432], [13.246022, 1.5115, 26.287279]]}, "structure_after_relaxing_A": {"symbols": ["O", "O", "O", "O", "O", "O", "O", "O", "O", "O", "O", "O", "O", "O", "O", "O", "O", "O", "O", "O", "O", "O", "O", "O", "O", "O", "O", "O", "O", "O", "O", "O", "O", "O", "O", "O", "In", "In", "In", "Al", "Al", "Al", "Al", "Al", "Al", "Al", "Al", "Al", "Al", "Al", "Al", "Ga", "Ga", "Ga", "Ga", "Ga", "Ga", "Ga", "Ga", "Ga", "O", "O", "O", "O", "O", "O", "O", "O", "O", "O", "O", "O", "O", "O", "O", "O", "O", "O", "O", "O", "O", "O", "O", "O", "O", "O", "O", "O", "O", "O", "O", "O", "O", "O", "O", "O", "Ga", "Ga", "Ga", "Ga", "Ga", "Ga", "Ga", "Ga", "Ga", "Ga", "Ga", "Ga", "Ga", "Ga", "Ga", "Ga", "Ga", "Ga", "Ga", "Ga", "Ga", "Ga", "Ga", "Ga"], "cell": [[14.667511, 0.0, 0.0], [0.0, 3.023, 0.0], [5.898347, 0.0, 28.117134]], "positions": [[3.115587, 0.0, 1.06448], [6.518541, 0.0, 5.708866], [9.978297, 0.0, 10.377329], [10.766237, 1.5115, 0.963738], [14.153345, 1.5115, 5.593142], [2.917591, 1.5115, 10.293156], [13.05524, 0.0, 0.988748], [1.797104, 0.0, 5.646845], [5.247801, 0.0, 10.292125], [5.696398, 1.5115, 1.19315], [9.181252, 1.5115, 5.860857], [12.657638, 1.5115, 10.548042], [8.285818, -0.0, 1.239394], [11.785116, 0.0, 5.856822], [15.225033, -0.0, 10.507927], [0.697964, 1.5115, 1.302071], [4.168422, 1.5115, 5.930886], [7.620028, 1.5115, 10.608887], [10.109304, 0.0, 3.353796], [13.551661, 0.0, 8.006162], [16.807367, -0.0, 12.74189], [2.498846, 1.5115, 3.460798], [5.941692, 1.5115, 8.12537], [9.446284, 1.5115, 12.792792], [4.970036, 0.0, 3.781191], [8.403125, 0.0, 8.436051], [11.955672, 0.0, 13.061522], [12.577879, 1.5115, 3.686098], [16.005919, 1.5115, 8.344741], [4.645354, 1.5115, 13.025254], [14.839618, 0.0, 3.633313], [3.609143, 0.0, 8.276256], [6.937541, -0.0, 12.934103], [7.291982, 1.5115, 3.636828], [10.748942, 1.5115, 8.280799], [14.345136, 1.5115, 13.012044], [10.901901, 0.0, 28.070517], [8.443759, 0.0, 4.651963], [11.904783, 0.0, 9.335123], [18.310685, 1.5115, 28.11949], [1.127327, 1.5115, 4.651747], [4.570939, 1.5115, 9.336108], [13.220266, 0.0, 4.642194], [1.990544, 0.0, 9.286574], [5.306259, -0.0, 13.963474], [5.604157, 1.5115, 4.717145], [9.042536, 1.5115, 9.363944], [12.630203, 1.5115, 13.978362], [14.61516, -0.0, 1.837539], [3.394142, 0.0, 6.46277], [6.826395, -0.0, 11.116081], [7.393883, 1.5115, 1.790309], [10.895976, 1.5115, 6.427297], [14.376864, 1.5115, 11.143714], [3.370323, 0.0, 2.910252], [6.798955, 0.0, 7.555319], [10.313876, 0.0, 12.22432], [10.985948, 1.5115, 2.805952], [14.422254, 1.5115, 7.439524], [3.028841, 1.5115, 12.171885], [13.569077, -0.0, 14.990591], [17.021204, 0.0, 19.718684], [5.749066, -0.0, 24.426495], [6.222947, 1.5115, 14.975991], [9.687449, 1.5115, 19.718684], [13.114685, 1.5115, 24.389708], [8.634667, -0.0, 15.021504], [12.076578, 0.0, 19.738036], [15.478679, -0.0, 24.46785], [16.018039, 1.5115, 15.035489], [4.742823, 1.5115, 19.738036], [8.125149, 1.5115, 24.422112], [3.889787, 0.0, 15.191941], [7.253288, 0.0, 19.942137], [10.675679, 0.0, 24.663426], [11.205781, 1.5115, 15.211753], [14.587044, 1.5115, 19.942137], [17.984884, 1.5115, 24.635375], [5.561813, -0.0, 17.445832], [8.97603, 0.0, 22.165591], [12.582205, 0.0, 26.805557], [12.896788, 1.5115, 17.458448], [16.309786, 1.5115, 22.165591], [19.663852, 1.5115, 26.87805], [15.393664, -0.0, 17.655651], [18.820251, 0.0, 22.369691], [7.452861, -0.0, 27.127125], [8.058473, 1.5115, 17.655608], [11.486496, 1.5115, 22.369691], [15.039879, 1.5115, 27.064589], [10.457434, -0.0, 17.660615], [13.875625, 0.0, 22.389043], [17.399001, 0.0, 27.1053], [17.800078, 1.5115, 17.663472], [6.54187, 1.5115, 22.389043], [9.790805, 1.5115, 27.022509], [15.337837, -0.0, 14.026207], [4.09361, 0.0, 18.7121], [7.485857, -0.0, 23.399501], [7.956592, 1.5115, 13.989086], [11.427366, 1.5115, 18.7121], [14.844971, 1.5115, 23.399649], [8.721437, -0.0, 18.667422], [12.135708, 0.0, 23.395627], [15.670624, 0.0, 28.09726], [16.051216, 1.5115, 18.667793], [19.469463, 1.5115, 23.395627], [8.067557, 1.5115, 28.156105], [10.318848, 0.0, 15.782123], [13.728681, 0.0, 20.529296], [17.145332, 0.0, 25.254326], [17.694644, 1.5115, 15.792303], [6.394925, 1.5115, 20.529296], [9.773854, 1.5115, 25.17633], [13.740588, -0.0, 16.851691], [17.168148, 0.0, 21.578432], [5.840868, -0.0, 26.284022], [6.414001, 1.5115, 16.841161], [9.834393, 1.5115, 21.578432], [13.423317, 1.5115, 26.214592]]}}, "run_times": ["r²SCAN relaxation of a strained layer in the DFT code, 2 runs (20 atoms): 17 to 26 s each on 16 vCPUs (AMD EPYC).", "r²SCAN bands and permittivity of a strained layer in the DFT code, 2 runs (20 atoms): 132 to 167 s each on 16 vCPUs (AMD EPYC).", "r²SCAN, HSE06, dielectric-dependent hybrid and spin–orbit levels of a strained layer in the DFT code, 2 runs (20 atoms): 40 to 42 s each on 16 vCPUs (AMD EPYC).", "r²SCAN relaxation of the superlattice (120 atoms): 59 s on 16 vCPUs (AMD EPYC)."]}